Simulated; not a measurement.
{"formula": "Sr2IrO5", "space_group": "Pnma", "property": "surface energy and band edges", "of": {"face": "(1 0 0)", "termination": "SrO2 (out of SrIrO2), with O at 0.35 Å, Ir (out of SrIrO2) at 1.12 Å and O at 2.10 Å beneath it as cut"}, "method": {"name": "r²SCAN on a slab, with HSE06 for the band edges that are marked so", "program": "dft", "known_error": "Magnets with a gap are untested, and on ten faces of other crystals ionisation energies were on average 0.8 eV too low in r²SCAN and 0.4 eV off in HSE06, and up to 1.7 and 1.1 too low."}, "notes": ["The slab was started in the crystal's magnetic order, and no other was tried at the face.", "The band edges are the crystal's own, and leave out the face's states in the gap.", "The moments are sizes, for each element's outermost atoms, however deep those lie. Each is within a sphere whose radius is about 0.4 of its atom's shortest bond, so a change in that bond at the face changes the value by that alone.", "The cut isn't flat, but goes round some atoms.", "The cut breaks 26.5 Sr–O (2.45 to 2.75 Å) bonds per nm², for the two new faces together.", "The slab's atoms weren't shaken in DFT, so any distortion that orders the orbitals at the face may have been missed. In our tests with a U on six faces whose ions have a choice of orbitals, shaking lowered two surface energies, by 12 and 23%.", "The slab is bare and stoichiometric. A learned potential (PET-OMat) chose its cut and starting positions, from which r²SCAN relaxed it, with its middle held. A reconstruction may have been missed.", "The remaining notes are on the crystal's structure and ground state.", "With spin–orbit coupling a gap in r²SCAN is usually too narrow, so it needn't be nearer the real one than the gap without.", "The magnetic orders were compared without spin–orbit coupling, which is strong on Ir, and can change which is lowest.", "r²SCAN can choose the wrong magnetic order, or give one to a crystal that really has none."], "caution": "Some of these results are doubtful; see the notes after them.", "values": {"surface_energy_J_per_m2": null, "ionisation_energy_eV": 5.06, "electron_affinity_eV": 4.28, "ionisation_energy_hse06_eV": 6.17, "electron_affinity_hse06_eV": 4.22, "gap_at_face_eV": 0.17, "filled_surface_states_above_valence_top_eV": 0.6, "tensile_surface_stress_averaged_over_directions_N_per_m": 0.4, "outer_atoms_move_out_from_slab_middle_A": {"Sr": -0.26, "O": -0.24}, "moment_within_spheres_of_topmost_atoms_μB": {"Ir": 0.95}, "their_moment_within_spheres_in_the_crystal_μB": {"Ir": 1.03}}, "structure": {"cell": {"a": 7.161, "b": 5.487, "c": 11.016}, "sites": [["Sr", "4c", 0.0199, 0.25, 0.2136], ["Sr", "4c", 0.3316, 0.25, 0.9184], ["Ir", "4c", 0.3205, 0.25, 0.5614], ["O", "4a", 0, 0, 0], ["O", "4c", 0.2139, 0.25, 0.3971], ["O", "4c", 0.4581, 0.25, 0.7069], ["O", "8d", 0.1623, 0.0014, 0.6127]], "relaxed_in": "r²SCAN", "starting_structure": "a calculated one from the Alexandria database", "slab": {"atoms": 96, "thickness_A": 21.5, "surface_cell": {"a": 5.49, "b": 11.02, "gamma": 90.0}}}, "ground_state": {"method": "r²SCAN", "program": "dft", "energy_above_hull_meV_per_atom": 2, "magnetic_order": "antiferromagnetic"}, "notes_on_the_results": {"notes": ["Relaxed in a learned potential, the crystal would itself distort in this face's cell. That may have lowered the surface energy by up to 0.09 J/m², so it isn't given as a value. The slab's free planes may have distorted too, so its other values are less sure.", "The surface stress isn't converged with thickness: a thinner slab gives 0.2 N/m.", "The values leave out spin–orbit coupling, which takes the crystal's gap from 0.78 to 0.67 eV, and can move both band edges.", "The remaining notes are on the crystal's structure and ground state.", "The ground state's band edges weren't searched for again with spin–orbit coupling, so its gap with that may be too wide.", "Without a U, the gap in r²SCAN of a compound with moments on an open d shell can be several times too narrow."]}, "run_times": {"this_property": ["The learned potential PET-OMat, first guess at the structure, which DFT may not use (32 atoms): 10 s on 4 vCPUs (AMD EPYC).", "The learned potential PET-OMat, screening and relaxations of candidate slabs, 4 runs: from 2.5 min (at most 96 atoms, 1 face) to 8.4 min (at most 96 atoms, 9 faces) on 16 vCPUs (AMD EPYC), summing to 22 min.", "r²SCAN relaxation in a fixed cell, 3 runs (spin-polarised, cell with vacuum): from 5 s (32 atoms, 20 k-points, 4 steps) to 8 s (64 atoms, 10 k-points, 6 steps) on one H100 GPU, summing to 21 s.", "r²SCAN relaxation in a fixed cell, 6 runs (spin-polarised, cell with vacuum): from 75 s (64 atoms, 20 k-points, 6 steps) to 4.9 min (64 atoms, 10 k-points, 7 steps) on 16 vCPUs, summing to 20 min.", "r²SCAN single point, 5 runs (spin-polarised): from 34 s (32 atoms, 9 k-points, cell with vacuum) to 6.4 min (64 atoms, 18 k-points, cell with vacuum) on 4 vCPUs, summing to 12 min.", "r²SCAN single point, 9 runs (spin-polarised, cell with vacuum): from 26 s (64 atoms, 6 k-points) to 5.4 min (96 atoms, 50 k-points) on 16 vCPUs, summing to 21 min.", "r²SCAN single point (32 atoms, 550 k-points, spin-polarised): 10 s on one H100 GPU.", "r²SCAN single point with band energies, 5 runs (spin-polarised): from 18 s (32 atoms, 64 k-points, bands at 1 k-point) to 7.1 min (96 atoms, 50 k-points, bands at 18 k-points, cell with vacuum) on 16 vCPUs, summing to 23 min.", "r²SCAN single point with band energies (32 atoms, 16 k-points, bands at 1 k-point, spin-polarised): 29 s on 4 vCPUs (AMD EPYC).", "HSE06 single point with band energies (32 atoms, 16 k-points, bands at 3 k-points, spin-polarised): 2.6 min on 16 vCPUs (AMD EPYC).", "HSE06 single point, 4 runs (spin-polarised, cell with vacuum): from 77 s (32 atoms, 9 k-points) to 9.7 min (64 atoms, 8 k-points) on 16 vCPUs (AMD EPYC), summing to 20 min.", "Together these used 30 vCPU-hours and 31 s of an H100.", "These runs were for 4 cuts of its faces together."]}}